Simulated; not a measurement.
{"formula": "PtAuF6", "space_group": "C2/c", "property": "band gap and magnetic moments under pressure", "method": {"name": "r²SCAN, from cells of slightly less and more volume with the shape and atoms relaxed, at 0 K", "program": "dft", "known_error": "In our tests of r²SCAN on nine mostly stiff crystals without moments, the gap's dE/d ln V was on average 1.0 eV from the measured one and its dE/dP 7 meV per GPa, though a soft crystal's error per GPa can be many times that, and those tests say nothing of a magnet's slopes."}, "notes": ["The slopes leave out spin–orbit coupling, which can change them.", "The remaining notes are on the crystal's structure and ground state.", "r²SCAN can choose the wrong magnetic order, or give one to a crystal that really has none."], "caution": "Some of these results are doubtful; see the notes after them.", "structure": {"cell": {"a": 9.274, "b": 6.351, "c": 8.252, "beta": 96.72}, "sites": [["Pt", "4c", 0.25, 0.25, 0], ["Au", "4e", 0, 0.0134, 0.25], ["F", "8f", 0.0794, 0.305, 0.1082], ["F", "8f", 0.1473, 0.3067, 0.7867], ["F", "8f", 0.1635, 0.0279, 0.4555]], "relaxed_in": "r²SCAN", "starting_structure": "a calculated one from the Alexandria database"}, "values": {"gap_slope_with_pressure_meV_per_GPa": null, "gap_slope_with_log_volume_eV": null, "least_direct_gap_slope_with_log_volume_eV": -0.42, "log_moment_slope_with_log_volume": 0.04, "hydrostatic_bulk_modulus_GPa": 16.0}, "ground_state": {"method": "r²SCAN", "program": "dft", "energy_above_hull_meV_per_atom": 75, "band_gap_eV": 0.46, "band_gap_with_spin_orbit_eV": 0.45, "magnetic_order": "ferromagnetic", "kind_of_order_is_decided_in_this_method": false}, "notes_on_the_results": {"notes": ["With 2% less and more volume (steps of 0.02 in ln V), and the shape and atoms relaxed, in the same magnetic order, the pressure changes by +0.35 and −0.29 GPa, which is a bulk modulus of 16.0 GPa. Each 1% of volume changes a by 0.10%, b by 0.59% and c by 0.27%, and the angles too.", "The r²SCAN gap changes by −18 meV when squeezed and by +9 meV when stretched. Those make no single slope, as the top of the valence bands moves to another k-point when stretched. The squeezed side alone gives a dE/d ln V of 0.92 eV and the stretched side 0.47, and neither counts as a result.", "The least direct gap changes by +9 meV when squeezed and by −8 meV when stretched, so its dE/d ln V is −0.42 eV and its dE/dP is 26.4 meV per GPa.", "The integral of the spin density's size, which is 0.14 μB per atom, changes by −0.08% when squeezed and by +0.08% when stretched, so d ln m/d ln V is 0.04. The net moment doesn't change.", "Its elastic constants didn't settle whether the structure is mechanically stable, and these results are for it with its symmetry kept.", "A slope of under 1 eV in the volume is within the method's error, so even its sign is unsure.", "The remaining notes are on the crystal's structure and ground state.", "Started from a learned potential's guess instead, DFT relaxes the crystal into another form, with space group Cccm and 14.77 Å³ per atom, which is 25 meV per atom lower.", "The crystal lies 75 meV per atom above another structure of this formula, one built by analogy with a form of CuPtF₆, in space group P-1.", "The magnetic order is undecided, since the lowest states are too close to rank with confidence.", "The gap depends on the order: in r²SCAN and on the same k-points, another state, with opposed spins and no net moment, has a gap that is 0.08 eV wider.", "Without a U, the gap in r²SCAN of a compound with moments on an open d shell can be several times too narrow."]}, "run_times": {"this_property": ["r²SCAN relaxation in a fixed cell, 9 runs (16 atoms, 180 k-points, spin-polarised): from 28 s (2 steps) to 61 s (3 steps) on 16 vCPUs, summing to 6.5 min.", "r²SCAN single point with band energies, 3 runs (16 atoms, 180 k-points, spin-polarised): from 19 s (bands at 49 k-points) to 35 s (bands at 58 k-points) on 16 vCPUs (Intel Xeon), summing to 74 s.", "Together these used 2.1 vCPU-hours."]}}